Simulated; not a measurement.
{"title": "First ligand exchange, on α-cristobalite SiO₂(101) with 4.9 single silanols per nm²: SiH₃Me binds at O–H and loses H as H₂", "sort": "first ligand exchange", "process": "Steps of this sort occur in a precursor's half-cycle of atomic layer deposition. These molecules and this surface are one of many combinations that were calculated for comparison, and need not be a working process.", "equation": "O–H* + SiH₃Me → O–SiH₂Me* + H₂", "notation": "A star marks what is bound to the surface. Me is methyl.", "surface": "α-cristobalite SiO₂(101) with 4.9 single silanols per nm²", "molecules": ["SiH₃Me, methylsilane", "H₂, hydrogen"], "series": [{"series": "on several surfaces: SiH₃Me binds at X–H and loses H as H₂", "what_changes": "the surface", "here": "α-cristobalite SiO₂(101) with 4.9 single silanols per nm²"}, {"series": "on α-cristobalite SiO₂(101) with 4.9 single silanols per nm²: SiMeL₃ binds at O–H and loses L as HL", "what_changes": "the ligand L", "here": "H"}, {"series": "on α-cristobalite SiO₂(101) with 4.9 single silanols per nm²: a precursor of Si binds at O–H and loses H as H₂", "what_changes": "the rest of the precursor", "here": "SiH₃Me"}, {"series": "on α-cristobalite SiO₂(101) with 4.9 single silanols per nm²: SiH₃Me binds at O–H and loses L as HL", "what_changes": "which ligand L reacts", "here": "H"}], "method": {"slab": "The slab was cut from the bulk crystal, with two sheets of tetrahedra. Its lowest layers are held at the bulk's places, and their cut bonds are capped with H. Its top was annealed with the learned potential PET-MAD-S 1.6, and r²SCAN+rVV10 then chose among several forms. The cell has r²SCAN+rVV10's own lattice constants. For this record DFT relaxed all but the 40 held atoms of the slab's 112 (Si₃₂H₁₆O₆₄), in a periodic cell of 12.86 by 12.86 Å at 99° (1.63 nm²) that is 25 Å high. Any DFT that went into making the slab beforehand, as for its lattice constants, was done in our DFT code, another plane-wave PAW code.", "dft": "Plane-wave PAW DFT in VASP 6.6.1, with a cutoff of 500 eV, the Γ point alone, Gaussian smearing of 0.01 eV and a dipole correction. Each gas is one molecule in a box, at the same cutoff. The PAW datasets are VASP's C_GW_new, H_GW, O_GW_new and Si, whose projectors are applied in real space on slabs. Structures were converged on r²SCAN+rVV10's own forces, to 0.03 eV/Å unless a doubt says otherwise, by our optimiser, in which a learned potential only chooses the next point. Each energy is then a single point from a fresh start, with its total moment held at a whole number. Where a closed shell on a slab had orbitals that polarise easily, or a narrow gap, a start with opposed moments was tried too, and a triplet if that won, if the gap was narrow or, in r²SCAN+rVV10, if one atom had filled and empty levels close together. A molecule with a small gap was tried at other total moments. Other methods began from r²SCAN+rVV10's moments, and on a slab kept an open shell's total. The lowest state is given, and that search can miss a lower one. The values in HSE06-D3(BJ), rev-vdW-DF2 and RPBE are such single points on r²SCAN+rVV10's structures, and not those methods' own minima or saddles. RPBE has no dispersion term, so can put a state that dispersion binds, as it does a large adsorbed molecule, far too high. Short launches in RPBE start each run, seed its spins, and print the charges of r²SCAN+rVV10's orbitals, which they then hold still. Their energies and forces, of which VASP can warn, aren't used.", "search": "Paths were searched with the potential PET-MAD (PET-MAD-S 1.6, learned from r²SCAN without spin), with D3(BJ) added. From 8 choices of reacting atoms it relaxed 224 poses with the bonds half made, tried to climb from 32 of them to saddles, and drove the bonds from 20 other starts, and found 52 paths, repeats included. The choices were of these sorts: at an OH bonded to one Si, with that group's own hydrogen; at an OH bonded to one Si, whose proton is passed on by an OH bonded to one Si. A second learned potential made 188 further searches for saddles and relaxed 200 poses of the adsorbed gas. The path that is given began as the second potential's proposal. 10 of the lowest paths were then tried in DFT. The record gives one that runs downhill from the gas if there is one, and otherwise the lowest, preferring those without side reactions. Each saddle has a negative curvature in DFT, and was followed down on both sides. A lower path, or another reaction altogether, may exist. Any barrier between the gas and the path's start wasn't searched for in DFT.", "clusters": "A value “on a cluster” is the slab's in HSE06-D3(BJ), plus the named method's less HSE06-D3(BJ)'s on CH10OSi2, which is cut from each structure around the reacting atoms, with H on its 3 cut bonds. A gas is its own cluster. Those runs are PySCF's, all-electron and scalar-relativistic (X2C), with density fitting and no counterpoise correction. The functionals are in x2c-TZVPPall with added diffuse functions, and the VV10 and rVV10 terms are evaluated on densities that were converged without them. CCSD(T) is on restricted Hartree–Fock orbitals in x2c-TZVPPall, with a frozen core, and without the empty natural orbitals that MP2 and HSE06 hardly fill. MP2 adds those orbitals and the step to x2c-QZVPPall with diffuse functions, without extrapolating. Whatever the cluster leaves out, such as most of a molecule's binding by dispersion, stays the hybrid's. As a test of the cut, the change from r²SCAN+rVV10 to HSE06-D3(BJ) in the barrier differs by 0.03 eV between cluster and slab, or 2% of that value. In six other cases, ωB97M-V's values on a cluster lay a mean 0.07 eV (6%) from its values on the whole slab in our DFT code, mostly binding more, and 0.19 eV (25%) for one adsorption.", "zero_point_terms": "They are harmonic, from the vibrations of 11 atoms at and around the reacting bonds, with all the others held. Each is for r²SCAN+rVV10's own states, and needn't suit a method whose value is between others. DFT's are from central differences of 0.03 Å, which soften the turning of an X–H, so that a free H₂'s or HF's reads up to about 200i cm⁻¹. "}, "known_errors": ["This sort of step missed our check against measurements. Against 4 measured apparent activation energies, of silanes with silica's OH and of water with Al–CH₃, with zero-point terms added, r²SCAN+rVV10 was off by 0.27 eV on average (31% of their mean size), and too low in 2. On the same structures the error was 0.26 eV (30%) in HSE06-D3(BJ), 0.28 eV (33%) in rev-vdW-DF2, 0.48 eV (56%) in RPBE. Of 5 differences over 0.3 eV between those cases, r²SCAN+rVV10 had the right sign in 3, and was off by 0.45 eV (55%) on average. One reference was measured in supercritical CO₂, and one is our slope through two measured rates. No barrier of a metal precursor, or on a nitride, was checked. As a rough test of energies, one molecule's ligand exchanges in r²SCAN+rVV10 released this share of a whole cycle's measured heat, which includes the film's condensation: 72% for Al₂O₃. These checks, and any counts of repeated searches, are from calculations in our DFT code, another code. On our DFT code's structures for 81 cases, VASP's barriers and energies differed from that code's by a mean 0.016 eV in r²SCAN+rVV10 (1.4% of their mean size), by 0.009 eV or less in HSE06-D3(BJ) and RPBE (under 1%), and by 0.031 eV in rev-vdW-DF2 (3%). In the 38 quickest of 64 cases that were repeated whole, r²SCAN+rVV10's values differed by a median 0.013 eV (1%). But three of those searches ended with another path or site, and had values up to fourfold, or 1.5 eV, apart.", "In 97 random steps of this kind, searched with one potential, a second search with twice the tries found a path more than 0.1 eV lower, or one with no barrier, in 16, where barriers averaged 0.9 eV. Three slower ones hadn't ended, and neither search can find a mechanism that wasn't among its routes.", "In our DFT code, a finer k-mesh moved barriers and reaction energies by under 0.01 eV on average (under 1%), and by 0.17 eV at most.", "Energies are electronic ones, extrapolated to no smearing, with no zero-point, thermal or entropy terms and no spin–orbit coupling. They hold for this slab and coverage, and the slab's size wasn't varied for this case."], "reacting_bonds": {"site_and_mechanism": "at an OH bonded to one Si, with that group's own hydrogen", "bonds_to_form": ["H109–H115", "Si113–O105"], "bonds_to_break": ["O105–H109", "Si113–H115"]}, "outcome": "One saddle was found on the path.", "values": [{"quantity": "barrier", "definition": "The energy of the saddle less that of the adsorbed complex. The path itself starts 0.08 eV above the latter, and no barrier between those two was calculated.", "eV": {"r²SCAN+rVV10": 1.61, "CCSD(T) on a cluster": 1.81, "HSE06-D3(BJ)": 1.66, "rev-vdW-DF2": 1.59, "RPBE": 1.66, "ωB97M-V on a cluster": 1.75}, "agreement": "The slab's 3 methods with dispersion span 0.07 eV, or 4% of r²SCAN+rVV10's value.", "zero_point_term_to_add_eV": {"r²SCAN+rVV10": -0.07}}, {"quantity": "saddle's energy from the gas", "definition": "The energy of the saddle less that of the reactants apart. It's negative where the saddle lies below the gas's level.", "eV": {"r²SCAN+rVV10": 1.29, "CCSD(T) on a cluster": 1.46, "HSE06-D3(BJ)": 1.29, "rev-vdW-DF2": 1.29, "RPBE": 1.78, "ωB97M-V on a cluster": 1.39}, "agreement": "The slab's 3 methods with dispersion agree on the sign, and span 0.00 eV, or 0% of r²SCAN+rVV10's value. RPBE, without dispersion, has the same sign as r²SCAN+rVV10.", "zero_point_term_to_add_eV": {"r²SCAN+rVV10": -0.05}}, {"quantity": "reverse barrier", "definition": "The energy of the saddle less that of the path's end.", "eV": {"r²SCAN+rVV10": 2.29, "CCSD(T) on a cluster": 2.54, "HSE06-D3(BJ)": 2.26, "rev-vdW-DF2": 2.24, "RPBE": 2.27, "ωB97M-V on a cluster": 2.44}, "agreement": "The slab's 3 methods with dispersion span 0.05 eV, or 2% of r²SCAN+rVV10's value.", "zero_point_term_to_add_eV": {"r²SCAN+rVV10": 0.07}}, {"quantity": "largest rise", "definition": "Each method's own largest rise from one state to a later one, between the reactants and the products, among the states that it calculated. In r²SCAN+rVV10 it's from the adsorbed complex to the saddle.", "eV": {"r²SCAN+rVV10": 1.61, "CCSD(T) on a cluster": 1.81, "HSE06-D3(BJ)": 1.66, "rev-vdW-DF2": 1.59, "RPBE": 1.78, "ωB97M-V on a cluster": 1.75}, "agreement": "The slab's 3 methods with dispersion span 0.07 eV, or 4% of r²SCAN+rVV10's value.", "zero_point_term_to_add_eV": {"r²SCAN+rVV10": -0.07}}, {"quantity": "adsorption energy", "definition": "The energy of the adsorbed complex less that of the reactants apart. It's negative where the gas binds, before it reacts. Only places near the reacting sites were searched.", "eV": {"r²SCAN+rVV10": -0.32, "CCSD(T) on a cluster": -0.35, "HSE06-D3(BJ)": -0.37, "rev-vdW-DF2": -0.3, "RPBE": 0.11, "ωB97M-V on a cluster": -0.36}, "agreement": "The slab's 3 methods with dispersion agree on the sign, and span 0.07 eV, or 22% of r²SCAN+rVV10's value. RPBE, without dispersion, has the opposite sign to r²SCAN+rVV10.", "zero_point_term_to_add_eV": {"r²SCAN+rVV10": 0.02}}, {"quantity": "reaction energy", "definition": "The energy of the products apart less that of the reactants apart. It's negative where the step releases energy. The surface after was relaxed from this path's end, and may not be in its lowest form.", "eV": {"r²SCAN+rVV10": -0.95, "CCSD(T) on a cluster": -1.03, "HSE06-D3(BJ)": -0.92, "rev-vdW-DF2": -0.89, "RPBE": -0.55, "ωB97M-V on a cluster": -0.99}, "agreement": "The slab's 3 methods with dispersion agree on the sign, and span 0.06 eV, or 6% of r²SCAN+rVV10's value. RPBE, without dispersion, has the same sign as r²SCAN+rVV10.", "zero_point_term_to_add_eV": {"r²SCAN+rVV10": -0.16}}, {"quantity": "reaction energy to the lowest product found", "definition": "The same equation's energy, to the lowest product of a separate search over sites and conformers, which a learned potential proposed and DFT relaxed. No path to that product was calculated. This case's series take this value. Its route or site, before it relaxed: at an OH bonded to one Si, with that group's own hydrogen. In it O98 is bonded to Si74 and Si113; Si113 is bonded to H116, H114, O98 and C117.", "eV": {"r²SCAN+rVV10": -1.09, "HSE06-D3(BJ)": -1.07, "rev-vdW-DF2": -1.06, "RPBE": -0.67}, "agreement": "The slab's 3 methods with dispersion agree on the sign, and span 0.03 eV, or 3% of r²SCAN+rVV10's value. RPBE, without dispersion, has the same sign as r²SCAN+rVV10."}, {"quantity": "reaction energy before anything leaves", "definition": "The energy of the path's end less that of the reactants apart.", "eV": {"r²SCAN+rVV10": -1.0, "CCSD(T) on a cluster": -1.08, "HSE06-D3(BJ)": -0.98, "rev-vdW-DF2": -0.94, "RPBE": -0.5, "ωB97M-V on a cluster": -1.05}, "agreement": "The slab's 3 methods with dispersion agree on the sign, and span 0.06 eV, or 6% of r²SCAN+rVV10's value. RPBE, without dispersion, has the same sign as r²SCAN+rVV10.", "zero_point_term_to_add_eV": {"r²SCAN+rVV10": -0.12}}, {"quantity": "desorption energy of what leaves", "definition": "The energy of the products apart less that of the path's end. It includes the surface's relaxation afterwards, and no barrier to it was searched for.", "eV": {"r²SCAN+rVV10": 0.05, "CCSD(T) on a cluster": 0.05, "HSE06-D3(BJ)": 0.06, "rev-vdW-DF2": 0.05, "RPBE": -0.05, "ωB97M-V on a cluster": 0.05}, "agreement": "The slab's 3 methods with dispersion agree on the sign, and span 0.01 eV. RPBE, without dispersion, has the opposite sign to r²SCAN+rVV10.", "zero_point_term_to_add_eV": {"r²SCAN+rVV10": -0.04}}], "rate_constants": {"about": "log₁₀ of rates in s⁻¹ over one saddle at one site, by harmonic transition-state theory. Each takes its method's energies, and r²SCAN+rVV10's quantum vibrations of the atoms that the zero-point terms cover, with those under 50 cm⁻¹ raised to that. The spread is that of the methods with dispersion. It isn't the whole error, since tunnelling, other paths, anharmonic motion and the other atoms' entropy are left out. None is given where a barrier is too low for the theory, or from a molecule that the method binds by under 3kT. They haven't been checked against measurements, and aren't rates of growth or etching.", "tables": [{"of": "From the gas over the saddle. It's for a free site and an ideal gas at 1 Torr, and holds while adsorbed molecules mostly desorb again. None is given where they would mostly fill the site.", "rates": [{"celsius": 100, "log10_per_second": {"r²SCAN+rVV10": -15.6, "CCSD(T) on a cluster": -17.8, "HSE06-D3(BJ)": -15.5, "rev-vdW-DF2": -15.6, "RPBE": -22.1, "ωB97M-V on a cluster": -16.9}, "spread_in_decades": 2.3}, {"celsius": 200, "log10_per_second": {"r²SCAN+rVV10": -12.0, "CCSD(T) on a cluster": -13.7, "HSE06-D3(BJ)": -11.9, "rev-vdW-DF2": -12.0, "RPBE": -17.1, "ωB97M-V on a cluster": -13.0}, "spread_in_decades": 1.8}, {"celsius": 300, "log10_per_second": {"r²SCAN+rVV10": -9.6, "CCSD(T) on a cluster": -11.1, "HSE06-D3(BJ)": -9.6, "rev-vdW-DF2": -9.6, "RPBE": -13.9, "ωB97M-V on a cluster": -10.5}, "spread_in_decades": 1.5}, {"celsius": 400, "log10_per_second": {"r²SCAN+rVV10": -7.9, "CCSD(T) on a cluster": -9.2, "HSE06-D3(BJ)": -7.9, "rev-vdW-DF2": -8.0, "RPBE": -11.6, "ωB97M-V on a cluster": -8.7}, "spread_in_decades": 1.3}]}, {"of": "From the adsorbed complex over the saddle. The molecule can desorb instead, so this doesn't rank gases by how readily they react.", "rates": [{"celsius": 100, "log10_per_second": {"r²SCAN+rVV10": -9.4, "CCSD(T) on a cluster": -12.0, "HSE06-D3(BJ)": -10.0, "rev-vdW-DF2": -9.2, "RPBE": null, "ωB97M-V on a cluster": -11.2}, "spread_in_decades": 2.8}, {"celsius": 200, "log10_per_second": {"r²SCAN+rVV10": -5.1, "CCSD(T) on a cluster": -7.2, "HSE06-D3(BJ)": -5.6, "rev-vdW-DF2": -4.9, "RPBE": null, "ωB97M-V on a cluster": -6.5}, "spread_in_decades": 2.3}, {"celsius": 300, "log10_per_second": {"r²SCAN+rVV10": -2.3, "CCSD(T) on a cluster": -4.0, "HSE06-D3(BJ)": -2.7, "rev-vdW-DF2": -2.2, "RPBE": null, "ωB97M-V on a cluster": -3.5}, "spread_in_decades": 1.8}, {"celsius": 400, "log10_per_second": {"r²SCAN+rVV10": -0.3, "CCSD(T) on a cluster": -1.8, "HSE06-D3(BJ)": -0.7, "rev-vdW-DF2": -0.2, "RPBE": null, "ωB97M-V on a cluster": -1.3}, "spread_in_decades": 1.6}]}]}, "notes": ["HSE06-D3(BJ)'s exact exchange is on VASP's coarser grid (PRECFOCK = Fast). "], "states": {"about": "All of these are r²SCAN+rVV10's, unless a key names another method. An atom's number is its place in the cell, and a bonded neighbour is any atom within about 1.3 times the sum of the covalent radii, which at a saddle can be a mere contact. Energies count from the surface before the step, with any arriving gas far away. An imaginary wavenumber is from DFT's curvature along a direction that the optimiser's model gave, so its size is roughly a lower limit. Stiff vibrations are the harmonic ones above 1300 cm⁻¹, of the atoms around the reacting bonds alone. A slab's gap and edges are those of the whole thin slab at its k-points, surface states and underside included, so they aren't the material's own. Where a molecule has no bound empty level, its LUMO is a state of its box. The dipole is the whole cell's, and is positive where its positive end is on top. Bader's charges are from VASP's smooth valence density, in basins that critic2 found, and in tests lay up to 0.23 e from those of our DFT code (about 6% of Si's, and 10% of H's). ", "in_order": [{"state": "the surface before the step", "is": "a minimum", "lengths_Å": {"O105–H109": 0.96}, "stiff_vibrations_per_cm": [3772], "bonded_neighbours_Å": {"O105": "H109 0.96, Si81 1.63", "H109": "O105 0.96"}, "bader_charges_e": {"O105": -1.47, "H109": 0.68}, "gap_eV": {"r²SCAN+rVV10": 6.71, "HSE06-D3(BJ)": 7.75}, "band_edges_from_the_vacuum_eV": {"r²SCAN+rVV10": {"highest_filled": -8.31, "lowest_empty": -1.59}, "HSE06-D3(BJ)": {"highest_filled": -9.19, "lowest_empty": -1.44}}, "dipole_e_Å": -0.1}, {"state": "the arriving gas", "is": "a molecule of SiCH₆", "lengths_Å": {"Si113–H115": 1.48}, "stiff_vibrations_per_cm": [1450, 1450, 2213, 2215, 2215, 3028, 3112, 3113], "bonded_neighbours_Å": {"Si113": "H116 1.48, H114 1.48, H115 1.48, C117 1.87", "H115": "Si113 1.48"}, "bader_charges_e": {"Si113": 2.63, "H115": -0.66}, "homo_lumo_gap_eV": {"r²SCAN+rVV10": 8.03, "HSE06-D3(BJ)": 8.33}}, {"state": "the adsorbed complex", "is": "a minimum off the path, the lowest that was found with the gas whole, which may lie at another site", "energy_eV": -0.32, "lengths_Å": {"Si113–H115": 1.48, "H114–H110": 1.79, "Si113–H110": 2.85}, "bonded_neighbours_Å": {"H110": "O106 0.97", "Si113": "H116 1.48, H115 1.48, H114 1.49, C117 1.86", "H114": "Si113 1.49", "H115": "Si113 1.48"}, "bader_charges_e": {"H110": 0.68, "Si113": 2.62, "H114": -0.65, "H115": -0.65, "sum over the atoms from the gas": 0.03}, "gap_eV": {"r²SCAN+rVV10": 6.68, "HSE06-D3(BJ)": 7.59}, "dipole_e_Å": -0.05}, {"state": "the path's start", "is": "a minimum", "energy_eV": -0.24, "lengths_Å": {"H109–H115": 3.76, "Si113–O105": 3.28, "O105–H109": 0.97, "Si113–H115": 1.48}}, {"state": "the saddle", "is": "a saddle", "energy_eV": 1.29, "lengths_Å": {"H109–H115": 1.2, "Si113–O105": 1.87, "O105–H109": 1.1, "Si113–H115": 1.68}, "angles_deg": {"O105–H109–H115": 130, "Si113–H115–H109": 82, "H109–O105–Si113": 76, "H115–Si113–O105": 72}, "imaginary_wavenumber_per_cm": 1025, "bonded_neighbours_Å": {"O105": "H109 1.10, Si81 1.65, Si113 1.87", "H109": "O105 1.10", "Si113": "H116 1.48, H114 1.55, H115 1.68, C117 1.86, O105 1.87", "H115": "Si113 1.68"}, "bader_charges_e": {"O105": -1.54, "H109": 0.56, "Si113": 2.75, "H115": -0.6}, "gap_eV": {"r²SCAN+rVV10": 5.34, "HSE06-D3(BJ)": 6.06}, "dipole_e_Å": -0.1}, {"state": "the path's end", "is": "a minimum", "energy_eV": -1.0, "lengths_Å": {"H109–H115": 0.74, "Si113–O105": 1.64, "O105–H109": 2.7, "Si113–H115": 3.46}, "stiff_vibrations_per_cm": [1430, 1431, 2088, 2231, 3028, 3113, 3122, 4358], "bonded_neighbours_Å": {"O105": "Si81 1.61, Si113 1.64", "H109": "H115 0.74", "Si113": "H116 1.48, H114 1.51, O105 1.64, C117 1.84", "H115": "H109 0.74"}, "bader_charges_e": {"O105": -1.64, "H109": 0.0, "Si113": 2.82, "H115": 0.0}, "gap_eV": {"r²SCAN+rVV10": 6.59, "HSE06-D3(BJ)": 7.49}, "dipole_e_Å": 0.17}, {"state": "the surface after the step", "is": "a minimum", "lengths_Å": {"Si113–O105": 1.64}, "stiff_vibrations_per_cm": [1430, 1432, 2092, 2228, 3026, 3111, 3118], "bonded_neighbours_Å": {"O105": "Si81 1.61, Si113 1.64", "Si113": "H116 1.48, H114 1.50, O105 1.64, C117 1.84"}, "bader_charges_e": {"O105": -1.63, "Si113": 2.82}, "gap_eV": {"r²SCAN+rVV10": 6.55, "HSE06-D3(BJ)": 7.43}, "band_edges_from_the_vacuum_eV": {"r²SCAN+rVV10": {"highest_filled": -7.87, "lowest_empty": -1.32}, "HSE06-D3(BJ)": {"highest_filled": -8.59, "lowest_empty": -1.16}}, "dipole_e_Å": 0.16}, {"state": "the leaving gas", "is": "a molecule of H₂", "lengths_Å": {"H109–H115": 0.74}, "stiff_vibrations_per_cm": [4386], "bonded_neighbours_Å": {"H109": "H115 0.74", "H115": "H109 0.74"}, "bader_charges_e": {"H109": 0.0, "H115": 0.0}, "homo_lumo_gap_eV": {"r²SCAN+rVV10": 10.86, "HSE06-D3(BJ)": 11.46}}]}, "structures": {"about": "Positions in Å of the reacting groups and the atoms that hold them, with the vacuum along +z. The slab is periodic in its plane, so two bonded atoms may be printed a cell apart. The minima and saddles are r²SCAN+rVV10's.", "the path's start": "Si81 5.01 12.26 12.73; O105 4.72 11.48 14.13; H109 5.01 10.56 14.18; Si113 3.39 13.06 16.69; H114 2.99 13.46 15.31; H115 4.85 13.26 16.79; H116 2.70 13.98 17.62; C117 2.88 11.29 17.01; H118 3.42 10.60 16.36; H119 3.11 11.02 18.05; H120 1.81 11.15 16.86", "the saddle": "Si81 5.09 12.34 12.74; O105 4.93 11.65 14.24; H109 5.65 11.20 14.93; Si113 4.01 11.59 15.86; H114 2.92 12.40 15.13; H115 5.54 10.94 16.10; H116 4.25 12.57 16.95; C117 3.12 10.01 16.25; H118 3.20 9.34 15.39; H119 3.58 9.50 17.10; H120 2.06 10.17 16.45", "the path's end": "Si81 5.08 12.33 12.78; O105 4.91 11.65 14.23; H109 7.08 10.66 15.50; Si113 4.12 11.77 15.66; H114 2.93 12.65 15.42; H115 7.25 10.37 16.16; H116 4.98 12.47 16.64; C117 3.57 10.11 16.24; H118 2.90 9.65 15.51; H119 4.42 9.44 16.38; H120 3.04 10.20 17.19"}, "run_times": ["search for the step's paths with the learned potential PET-MAD and D3(BJ) (120 atoms): 1,997 s on 16 vCPUs (Intel Xeon).", "first guesses at the step's saddles with the learned potential PET-MAD and D3(BJ) (120 atoms): 392 s on 16 vCPUs (AMD EPYC).", "searches for saddles and their ends with a learned potential, and not DFT, 3 runs (120 atoms): 34 to 114 s each on one shared H100.", "relaxations with a learned potential, and not DFT, 2 runs (118 to 120 atoms): 25 to 40 s each on one shared H100.", "checks of the proposed structures with the learned potential PET-MAD and D3(BJ), 2 runs (120 atoms): 45 to 250 s each on 8 vCPUs (AMD EPYC).", "search for the lowest product with the learned potential PET-MAD and D3(BJ) (120 atoms): 905 s on 16 vCPUs (AMD EPYC).", "single points of a molecule or a capped cluster in HSE06-D3(BJ), ωB97M-V, r²SCAN+rVV10, in a triple-zeta basis, in PySCF, 7 runs (2 to 14 atoms): 7 to 76 s each on 8 vCPUs (AMD EPYC, Intel Xeon).", "CCSD(T) of a molecule or a capped cluster in a triple-zeta basis, with MP2 in a quadruple-zeta one, in PySCF, 7 runs (2 to 14 atoms): 7 to 63 s each on 8 vCPUs (AMD EPYC, Intel Xeon)."]}